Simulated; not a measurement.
{"series": "added Cl, on bare InP(110)", "what_changes": "the coverage", "about": "These values are gathered from the members' own records, and the series may have further members that aren't given here. A pair of members is compared in the methods that have both. The methods disagree on it if two put it in opposite orders, each by more than any stated margin, and it's otherwise too close to tell if one is within that margin. Signs are counted likewise. A percentage is null where the mean size is within the margin. Agreement between methods doesn't show that they're right.", "quantities": [{"quantity": "the mean energy of 1/2 Cl₂(g) → Cl(surface), in eV", "methods_and_checks": ["r²SCAN+rVV10, on the lowest structures that a search on learned potentials and DFT's relaxations found. A mean or a change counts from the starting surface. RPBE, rev-vdW-DF2 and HSE06 are single points on the r²SCAN+rVV10 structures and lattice, and of those only rev-vdW-DF2 has dispersion. The cell keeps the untreated lattice, so a modified layer can be strained. Energies have no zero-point, thermal or spin–orbit terms, and none is a barrier. Against measurements, r²SCAN+rVV10 overbound atoms on metals by a mean 12% of their bonds (28% for halogens), where RPBE erred by 5%, and its shifts of levels were off by 38%. Both missed our marks. No binding energy was checked on a semiconductor."], "members": [{"member": "1.4 per nm², or 1/3 for each (1×1) cell of the unreconstructed face", "note": "Back bonds broken in the cell: 4. Added atoms that lie beneath a neighbour: 0. Atoms other than H, N, O, S and halogens that lie over 1.2 Å from the starting places that they best match: 1 In (up to 3.4 Å; 1 lifted by over 1.5 Å, and at most 1.7) and 1 P (up to 3.1 Å). New bonds among the surface's own atoms: 1 In–In, 2 P–P and 1 In–P.", "r²SCAN+rVV10": -1.79, "RPBE": -1.45, "rev-vdW-DF2": -1.69}, {"member": "2.7 per nm², or 2/3 for each (1×1) cell of the unreconstructed face", "note": "Back bonds broken in the cell: 4. Added atoms that lie beneath a neighbour: 0. Atoms other than H, N, O, S and halogens that lie over 1.2 Å from the starting places that they best match: 1 In (up to 3.5 Å; 1 lifted by over 1.5 Å, and at most 1.7) and 1 P (up to 3.1 Å). New bonds among the surface's own atoms: 2 P–P and 1 In–P.", "r²SCAN+rVV10": -2.06, "RPBE": -1.61, "rev-vdW-DF2": -1.88, "HSE06": -1.81}, {"member": "4.1 per nm², or 1 for each (1×1) cell of the unreconstructed face", "note": "Back bonds broken in the cell: 10. Added atoms that lie beneath a neighbour: 1. Atoms other than H, N, O, S and halogens that lie over 1.2 Å from the starting places that they best match: 3 In (up to 3.7 Å) and 3 P (up to 6.1 Å). New bonds among the surface's own atoms: 2 In–In, 2 In–P and 5 P–P.", "r²SCAN+rVV10": -2.06, "RPBE": -1.62, "rev-vdW-DF2": -1.91, "HSE06": -1.8}, {"member": "5.4 per nm², or 4/3 for each (1×1) cell of the unreconstructed face", "note": "Back bonds broken in the cell: 8. Added atoms that lie beneath a neighbour: 1. Atoms other than H, N, O, S and halogens that lie over 1.2 Å from the starting places that they best match: 3 In (up to 4.5 Å; 1 lifted by over 1.5 Å, and at most 3.2) and 3 P (up to 6.2 Å). New bonds among the surface's own atoms: 5 P–P.", "r²SCAN+rVV10": -2.04, "RPBE": -1.61, "rev-vdW-DF2": -1.88, "HSE06": -1.8}, {"member": "8.2 per nm², or 2 for each (1×1) cell of the unreconstructed face", "note": "Back bonds broken in the cell: 8. Added atoms that lie beneath a neighbour: 2. Atoms other than H, N, O, S and halogens that lie over 1.2 Å from the starting places that they best match: 2 In (up to 7.4 Å; 1 lifted by over 1.5 Å, and at most 4.2) and 3 P (up to 6.2 Å). New bonds among the surface's own atoms: 5 P–P.", "r²SCAN+rVV10": -1.84, "RPBE": -1.42, "rev-vdW-DF2": -1.66, "HSE06": -1.61}, {"member": "10.9 per nm², or 8/3 for each (1×1) cell of the unreconstructed face", "note": "Back bonds broken in the cell: 14. Added atoms that lie beneath a neighbour: 5. Atoms other than H, N, O, S and halogens that lie over 1.2 Å from the starting places that they best match: 2 In (up to 7.8 Å; 2 lifted by over 1.5 Å, and at most 4.5) and 4 P (up to 6.3 Å). New bonds among the surface's own atoms: 7 P–P.", "r²SCAN+rVV10": -1.77, "RPBE": -1.32, "rev-vdW-DF2": -1.6, "HSE06": -1.52}, {"member": "12.2 per nm², or 3 for each (1×1) cell of the unreconstructed face", "note": "Back bonds broken in the cell: 16. Added atoms that lie beneath a neighbour: 6. Atoms other than H, N, O, S and halogens that lie over 1.2 Å from the starting places that they best match: 4 In (up to 1.8 Å) and 6 P (up to 7.4 Å; 6 lifted by over 1.5 Å, and at most 3.8). With so many moved, another matching of the atoms could give far fewer broken and new bonds. New bonds among the surface's own atoms: 7 P–P and 1 In–P.", "r²SCAN+rVV10": -1.76, "RPBE": -1.23, "rev-vdW-DF2": -1.58, "HSE06": -1.47}, {"member": "16.3 per nm², or 4 for each (1×1) cell of the unreconstructed face", "note": "Back bonds broken in the cell: 16. Added atoms that lie beneath a neighbour: 6. Atoms other than H, N, O, S and halogens that lie over 1.2 Å from the starting places that they best match: 6 In (up to 1.4 Å) and 6 P (up to 7.5 Å; 6 lifted by over 1.5 Å, and at most 5.5). With so many moved, another matching of the atoms could give far fewer broken and new bonds. New bonds among the surface's own atoms: 4 P–P.", "r²SCAN+rVV10": -1.62, "RPBE": -1.14, "rev-vdW-DF2": -1.47, "HSE06": -1.35}]}, {"quantity": "the rise of the vacuum level over the slab's inside, in eV", "methods_and_checks": ["r²SCAN+rVV10, on the lowest structures that a search on learned potentials and DFT's relaxations found. A mean or a change counts from the starting surface. RPBE, rev-vdW-DF2 and HSE06 are single points on the r²SCAN+rVV10 structures and lattice, and of those only rev-vdW-DF2 has dispersion. The cell keeps the untreated lattice, so a modified layer can be strained. Energies have no zero-point, thermal or spin–orbit terms, and none is a barrier. Against measurements, r²SCAN+rVV10 overbound atoms on metals by a mean 12% of their bonds (28% for halogens), where RPBE erred by 5%, and its shifts of levels were off by 38%. Both missed our marks. No binding energy was checked on a semiconductor. A rebuilt layer's shift of levels depends on the structure that its search ended in, which all the methods share. In 76 such layers a second search moved it by a mean 22% (0.24 eV) in r²SCAN+rVV10, and by up to 2 eV, with a change of sign. It moved 78 plain overlayers' shifts by a mean 4%, and seven of those by 0.05 to 0.5 eV."], "members": [{"member": "1.4 per nm², or 1/3 for each (1×1) cell of the unreconstructed face", "r²SCAN+rVV10": 0.57, "RPBE": 0.58, "rev-vdW-DF2": 0.58, "HSE06": 0.6}, {"member": "2.7 per nm², or 2/3 for each (1×1) cell of the unreconstructed face", "r²SCAN+rVV10": 1.01, "RPBE": 1.0, "rev-vdW-DF2": 0.98, "HSE06": 1.06}, {"member": "4.1 per nm², or 1 for each (1×1) cell of the unreconstructed face", "r²SCAN+rVV10": 0.89, "RPBE": 0.9, "rev-vdW-DF2": 0.89, "HSE06": 0.95}, {"member": "5.4 per nm², or 4/3 for each (1×1) cell of the unreconstructed face", "r²SCAN+rVV10": 0.95, "RPBE": 0.92, "rev-vdW-DF2": 0.89, "HSE06": 1.0}, {"member": "8.2 per nm², or 2 for each (1×1) cell of the unreconstructed face", "r²SCAN+rVV10": 1.75, "RPBE": 1.75, "rev-vdW-DF2": 1.7, "HSE06": 1.86}, {"member": "10.9 per nm², or 8/3 for each (1×1) cell of the unreconstructed face", "r²SCAN+rVV10": 1.48, "RPBE": 1.5, "rev-vdW-DF2": 1.46, "HSE06": 1.57}, {"member": "12.2 per nm², or 3 for each (1×1) cell of the unreconstructed face", "r²SCAN+rVV10": 1.54, "RPBE": 1.53, "rev-vdW-DF2": 1.48, "HSE06": 1.66}, {"member": "16.3 per nm², or 4 for each (1×1) cell of the unreconstructed face", "RPBE": 1.54, "rev-vdW-DF2": 1.48, "HSE06": 1.71}]}, {"quantity": "the energy to take off InCl(g), in eV", "methods_and_checks": ["r²SCAN+rVV10. Each value is one local removal from the lowest structure that a search found, with ligands from within 5 Å. What stays behind was only relaxed, so a value is an upper bound, and can jump by several eV between members with the atom that was within reach and how well its hole heals. All the methods share those structures, so their agreement doesn't make such a jump a trend in etching. None has been checked against a measurement. RPBE, rev-vdW-DF2 and HSE06 are single points on the r²SCAN+rVV10 structures and lattice, and of those only rev-vdW-DF2 has dispersion. The cell keeps the untreated lattice, so a modified layer can be strained. Energies have no zero-point, thermal or spin–orbit terms, and none is a barrier."], "members": [{"member": "1.4 per nm², or 1/3 for each (1×1) cell of the unreconstructed face", "note": "Bonds cut: 2 In–P and 1 In–Cl. It had 1 of its 1 ligand already.", "r²SCAN+rVV10": 2.81, "RPBE": 1.73, "HSE06": 2.46}, {"member": "2.7 per nm², or 2/3 for each (1×1) cell of the unreconstructed face", "note": "Bonds cut: 2 In–P and 1 In–Cl. It had 1 of its 1 ligand already.", "r²SCAN+rVV10": 2.67, "RPBE": 1.44, "rev-vdW-DF2": 2.06, "HSE06": 2.29}, {"member": "4.1 per nm², or 1 for each (1×1) cell of the unreconstructed face", "note": "Bonds cut: 2 In–P and 2 In–Cl. It had 1 of its 1 ligand already.", "r²SCAN+rVV10": 2.8, "RPBE": 1.2, "rev-vdW-DF2": 2.0}, {"member": "5.4 per nm², or 4/3 for each (1×1) cell of the unreconstructed face", "note": "Bonds cut: 2 In–P and 1 In–Cl. It had 1 of its 1 ligand already.", "r²SCAN+rVV10": 1.85, "RPBE": 0.41, "rev-vdW-DF2": 1.26, "HSE06": 1.3}, {"member": "12.2 per nm², or 3 for each (1×1) cell of the unreconstructed face", "note": "Bonds cut: 4 In–Cl and 1 In–P. It had 1 of its 1 ligand already.", "r²SCAN+rVV10": 2.54, "RPBE": 0.99, "rev-vdW-DF2": 1.91, "HSE06": 1.77}, {"member": "16.3 per nm², or 4 for each (1×1) cell of the unreconstructed face", "note": "Bonds cut: 1 In–P and 4 In–Cl. It had 1 of its 1 ligand already.", "RPBE": 0.66, "rev-vdW-DF2": 1.99, "HSE06": 1.65}]}, {"quantity": "the energy to take off InCl₃(g), in eV", "methods_and_checks": ["r²SCAN+rVV10. Each value is one local removal from the lowest structure that a search found, with ligands from within 5 Å. What stays behind was only relaxed, so a value is an upper bound, and can jump by several eV between members with the atom that was within reach and how well its hole heals. All the methods share those structures, so their agreement doesn't make such a jump a trend in etching. None has been checked against a measurement. RPBE, rev-vdW-DF2 and HSE06 are single points on the r²SCAN+rVV10 structures and lattice, and of those only rev-vdW-DF2 has dispersion. The cell keeps the untreated lattice, so a modified layer can be strained. Energies have no zero-point, thermal or spin–orbit terms, and none is a barrier."], "members": [{"member": "2.7 per nm², or 2/3 for each (1×1) cell of the unreconstructed face", "note": "Bonds cut: 2 In–P and 3 In–Cl. It had 2 of its 3 ligands, and took 1 from other atoms.", "r²SCAN+rVV10": 5.3, "RPBE": 3.32, "rev-vdW-DF2": 4.66, "HSE06": 4.51}, {"member": "4.1 per nm², or 1 for each (1×1) cell of the unreconstructed face", "note": "Bonds cut: 3 In–P and 3 In–Cl. It had 1 of its 3 ligands, and took 2 from other atoms.", "r²SCAN+rVV10": 3.89, "RPBE": 2.36, "rev-vdW-DF2": 3.42, "HSE06": 3.08}, {"member": "5.4 per nm², or 4/3 for each (1×1) cell of the unreconstructed face", "note": "Bonds cut: 3 In–Cl. It had 1 of its 3 ligands, and took 2 from other atoms.", "r²SCAN+rVV10": 3.45, "RPBE": 2.06, "rev-vdW-DF2": 3.09, "HSE06": 2.75}, {"member": "8.2 per nm², or 2 for each (1×1) cell of the unreconstructed face", "note": "Bonds cut: 2 In–Cl. It had 3 of its 3 ligands already.", "r²SCAN+rVV10": 1.21, "RPBE": 0.21, "rev-vdW-DF2": 1.04, "HSE06": 0.59}, {"member": "10.9 per nm², or 8/3 for each (1×1) cell of the unreconstructed face", "note": "Bonds cut: 2 In–Cl. It had 3 of its 3 ligands already.", "r²SCAN+rVV10": 1.26, "RPBE": 0.05, "rev-vdW-DF2": 1.07, "HSE06": 0.5}, {"member": "12.2 per nm², or 3 for each (1×1) cell of the unreconstructed face", "note": "Bonds cut: 5 In–Cl and 1 In–P. It had 3 of its 3 ligands, but by the net change it left 1 of those behind, and took 1 from other atoms.", "r²SCAN+rVV10": 1.88, "RPBE": -0.6, "rev-vdW-DF2": 1.47, "HSE06": 0.57}, {"member": "16.3 per nm², or 4 for each (1×1) cell of the unreconstructed face", "note": "Bonds cut: 1 In–P and 5 In–Cl. It had 3 of its 3 ligands, but by the net change it left 1 of those behind, and took 1 from other atoms.", "RPBE": -0.32, "rev-vdW-DF2": 1.82, "HSE06": 0.86}]}, {"quantity": "the energy to take off PCl₃(g), in eV", "methods_and_checks": ["r²SCAN+rVV10. Each value is one local removal from the lowest structure that a search found, with ligands from within 5 Å. What stays behind was only relaxed, so a value is an upper bound, and can jump by several eV between members with the atom that was within reach and how well its hole heals. All the methods share those structures, so their agreement doesn't make such a jump a trend in etching. None has been checked against a measurement. RPBE, rev-vdW-DF2 and HSE06 are single points on the r²SCAN+rVV10 structures and lattice, and of those only rev-vdW-DF2 has dispersion. The cell keeps the untreated lattice, so a modified layer can be strained. Energies have no zero-point, thermal or spin–orbit terms, and none is a barrier."], "members": [{"member": "2.7 per nm², or 2/3 for each (1×1) cell of the unreconstructed face", "note": "Bonds cut: 2 P–P, 1 In–P and 4 In–Cl. It had none of its 3 ligands, and took 3 from other atoms.", "r²SCAN+rVV10": 4.35, "RPBE": 2.78, "rev-vdW-DF2": 3.61, "HSE06": 3.66}, {"member": "4.1 per nm², or 1 for each (1×1) cell of the unreconstructed face", "note": "Bonds cut: 3 In–P and 5 In–Cl. It had none of its 3 ligands, and took 3 from other atoms.", "r²SCAN+rVV10": 4.65, "RPBE": 2.7, "rev-vdW-DF2": 3.63, "HSE06": 3.83}, {"member": "5.4 per nm², or 4/3 for each (1×1) cell of the unreconstructed face", "note": "Bonds cut: 3 P–P and 4 In–Cl. It had none of its 3 ligands, and took 3 from other atoms. With the rest in its lowest known form it would be 3.81 eV in r²SCAN+rVV10.", "r²SCAN+rVV10": 4.42, "RPBE": 2.56, "rev-vdW-DF2": 3.61, "HSE06": 3.81}, {"member": "8.2 per nm², or 2 for each (1×1) cell of the unreconstructed face", "note": "Bonds cut: 1 In–P, 2 P–P, 2 In–Cl and 1 P–Cl. It had none of its 3 ligands, and took 3 from other atoms.", "r²SCAN+rVV10": 2.37, "RPBE": 0.7, "rev-vdW-DF2": 1.66, "HSE06": 1.68}, {"member": "10.9 per nm², or 8/3 for each (1×1) cell of the unreconstructed face", "note": "Bonds cut: 1 In–P, 1 P–P and 3 In–Cl. It had 1 of its 3 ligands, and took 2 from other atoms.", "r²SCAN+rVV10": 2.03, "RPBE": 0.46, "HSE06": 1.25}, {"member": "12.2 per nm², or 3 for each (1×1) cell of the unreconstructed face", "note": "Bonds cut: 2 P–P and 3 In–Cl. It had 1 of its 3 ligands, and took 2 from other atoms.", "r²SCAN+rVV10": 2.18, "RPBE": 0.35, "rev-vdW-DF2": 1.59, "HSE06": 1.39}, {"member": "16.3 per nm², or 4 for each (1×1) cell of the unreconstructed face", "note": "Bonds cut: 1 P–P and 1 P–Cl. It had 2 of its 3 ligands, and took 1 from other atoms. With the rest in its lowest known form it would be 1.04 eV in r²SCAN+rVV10.", "RPBE": 1.05, "rev-vdW-DF2": 2.06, "HSE06": 1.69}]}, {"quantity": "the energy to take off InCl₂(g), in eV", "methods_and_checks": ["r²SCAN+rVV10. Each value is one local removal from the lowest structure that a search found, with ligands from within 5 Å. What stays behind was only relaxed, so a value is an upper bound, and can jump by several eV between members with the atom that was within reach and how well its hole heals. All the methods share those structures, so their agreement doesn't make such a jump a trend in etching. None has been checked against a measurement. RPBE, rev-vdW-DF2 and HSE06 are single points on the r²SCAN+rVV10 structures and lattice, and of those only rev-vdW-DF2 has dispersion. The cell keeps the untreated lattice, so a modified layer can be strained. Energies have no zero-point, thermal or spin–orbit terms, and none is a barrier."], "members": [{"member": "8.2 per nm², or 2 for each (1×1) cell of the unreconstructed face", "note": "Bonds cut: 2 In–Cl. It had 2 of its 2 ligands already. With the rest in its lowest known form it would be 2.96 eV in r²SCAN+rVV10.", "r²SCAN+rVV10": 3.29, "RPBE": 2.37, "rev-vdW-DF2": 2.85, "HSE06": 3.1}, {"member": "10.9 per nm², or 8/3 for each (1×1) cell of the unreconstructed face", "note": "Bonds cut: 2 In–Cl. It had 2 of its 2 ligands already.", "r²SCAN+rVV10": 2.87, "RPBE": 2.01, "rev-vdW-DF2": 2.64, "HSE06": 2.51}], "agreement": {"margin": 0.03, "all methods": {"on_each_member's_sign": {"agree": 2, "disagree": 0}, "on_each_pair's_order": {"agree": 1, "disagree": 0}}, "RPBE against r²SCAN+rVV10": {"on_each_member's_sign": {"agree": 2, "disagree": 0}, "on_each_pair's_order": {"agree": 1, "disagree": 0}, "mean_difference": -0.89, "mean_absolute_difference_as_percent_of_the_mean_size": 28.9, "mean_absolute_difference_in_changes_between_members_as_percent_of_their_mean_size": 14.3}, "rev-vdW-DF2 against r²SCAN+rVV10": {"on_each_member's_sign": {"agree": 2, "disagree": 0}, "on_each_pair's_order": {"agree": 1, "disagree": 0}, "mean_difference": -0.335, "mean_absolute_difference_as_percent_of_the_mean_size": 10.9, "mean_absolute_difference_in_changes_between_members_as_percent_of_their_mean_size": 50.0}, "HSE06 against r²SCAN+rVV10": {"on_each_member's_sign": {"agree": 2, "disagree": 0}, "on_each_pair's_order": {"agree": 1, "disagree": 0}, "mean_difference": -0.275, "mean_absolute_difference_as_percent_of_the_mean_size": 8.9, "mean_absolute_difference_in_changes_between_members_as_percent_of_their_mean_size": 40.5}}}]}